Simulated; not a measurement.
{"series": "The ions of Co(O)Hₙ, in the gas", "what_changes": "the number of H ligands, n", "about": "These values are gathered from the members' own records, and the series may have further members that aren't given here. A pair of members is compared in the methods that have both. The methods disagree on it if two put it in opposite orders, each by more than any stated margin, and it's otherwise too close to tell if one is within that margin. Signs are counted likewise. A percentage is null where the mean size is within the margin. Agreement between methods doesn't show that they're right.", "quantities": [{"quantity": "the vertical ionisation energy, in eV", "methods_and_checks": ["Single points in PySCF, in a triple-zeta basis with diffuse functions (quadruple zeta for CCSD(T)), on ωB97X-D3(BJ) structures, with a shared spin–orbit shift and, unless the value is vertical, zero-point energy. A member may never have been made. The check that follows covers only the members that are marked as within it. On 24 measured vertical ionisation energies of transition metals' compounds (d⁰ and d¹⁰ halides and oxides, metallocenes and two carbonyls), ωB97M-V is off by a mean of 0.22 eV (2.3%), which passes the limit of 5% that was set beforehand, as do its trends."], "members": [{"member": "CoO", "note": "In the reference determinant of B2GP-PLYP-D3(BJ), CoO is a mixture of spins (⟨S²⟩ is 4.24, against 3.75 for a pure quartet), which makes B2GP-PLYP-D3(BJ) less sure.", "ωB97M-V": 8.7, "PBE0-D3(BJ)": 8.59, "r²SCAN-D4": 8.66, "B2GP-PLYP-D3(BJ)": 8.07, "CCSD(T)": 8.69}, {"member": "Co(O)H", "note": "In B2GP-PLYP-D3(BJ) and CCSD(T), Co(O)H⁺ at the neutral's structure slid away from the electronic state that it started in.", "ωB97M-V": 10.98, "PBE0-D3(BJ)": 10.75, "r²SCAN-D4": 10.65, "B2GP-PLYP-D3(BJ)": 11.53, "CCSD(T)": 10.94}, {"member": "Co(O)H2", "note": "In the reference determinant of CCSD(T), Co(O)H2⁺ at the neutral's structure is a mixture of spins (⟨S²⟩ is 2.45, against 2.00 for a pure triplet), which makes CCSD(T) and B2GP-PLYP-D3(BJ) less sure. In the reference determinant of CCSD(T), Co(O)H2 is a mixture of spins (⟨S²⟩ is 1.33, against 0.75 for a pure doublet), which makes CCSD(T) and B2GP-PLYP-D3(BJ) less sure. Its own record has more doubts.", "ωB97M-V": 9.8, "PBE0-D3(BJ)": 9.65, "r²SCAN-D4": 9.51, "B2GP-PLYP-D3(BJ)": 9.51, "CCSD(T)": 9.57}], "agreement": {"margin": 0.05, "all methods": {"on_each_member's_sign": {"agree": 3, "disagree": 0}, "on_each_pair's_order": {"agree": 3, "disagree": 0}}, "PBE0-D3(BJ) against ωB97M-V": {"on_each_member's_sign": {"agree": 3, "disagree": 0}, "on_each_pair's_order": {"agree": 3, "disagree": 0}, "mean_difference": -0.163, "mean_absolute_difference_as_percent_of_the_mean_size": 1.7, "mean_absolute_difference_in_changes_between_members_as_percent_of_their_mean_size": 5.3}, "r²SCAN-D4 against ωB97M-V": {"on_each_member's_sign": {"agree": 3, "disagree": 0}, "on_each_pair's_order": {"agree": 3, "disagree": 0}, "mean_difference": -0.22, "mean_absolute_difference_as_percent_of_the_mean_size": 2.2, "mean_absolute_difference_in_changes_between_members_as_percent_of_their_mean_size": 12.7}, "B2GP-PLYP-D3(BJ) against ωB97M-V": {"on_each_member's_sign": {"agree": 3, "disagree": 0}, "on_each_pair's_order": {"agree": 3, "disagree": 0}, "mean_difference": -0.123, "mean_absolute_difference_as_percent_of_the_mean_size": 5.0, "mean_absolute_difference_in_changes_between_members_as_percent_of_their_mean_size": 51.8}, "CCSD(T) against ωB97M-V": {"on_each_member's_sign": {"agree": 3, "disagree": 0}, "on_each_pair's_order": {"agree": 3, "disagree": 0}, "mean_difference": -0.0933, "mean_absolute_difference_as_percent_of_the_mean_size": 0.9, "mean_absolute_difference_in_changes_between_members_as_percent_of_their_mean_size": 9.6}}}, {"quantity": "the adiabatic ionisation energy, in eV", "methods_and_checks": ["Single points in PySCF, in a triple-zeta basis with diffuse functions (quadruple zeta for CCSD(T)), on ωB97X-D3(BJ) structures, with a shared spin–orbit shift and, unless the value is vertical, zero-point energy. A member may never have been made. Each ion has the lowest form that any start reached. Other isomers weren't searched for, and may lie lower. The check that follows covers only the members that are marked as within it. On 23 measured adiabatic ionisation energies of transition metals' compounds (small oxides, carbonyls, Cp compounds and three monofluorides), ωB97M-V is off by a mean of 0.22 eV (2.9%), which passes the limit of 5% that was set beforehand, as do its trends."], "members": [{"member": "CoO", "note": "In the reference determinant of B2GP-PLYP-D3(BJ), CoO is a mixture of spins (⟨S²⟩ is 4.24, against 3.75 for a pure quartet), which makes B2GP-PLYP-D3(BJ) less sure.", "ωB97M-V": 8.7, "PBE0-D3(BJ)": 8.59, "r²SCAN-D4": 8.66, "B2GP-PLYP-D3(BJ)": 8.08, "CCSD(T)": 8.69}, {"member": "Co(O)H", "note": "Co(O)H⁺ has 1 stretched or broken Co–H bond (2.43 Å) and 1 new O–H contact at a bonding distance (0.97 Å). So this value isn't comparable with an intact ion's. ωB97M-V is 0.43 eV from CCSD(T) for this value, so the main value is unsure.", "ωB97M-V": 6.38, "PBE0-D3(BJ)": 6.54, "r²SCAN-D4": 7.09, "B2GP-PLYP-D3(BJ)": 6.87, "CCSD(T)": 6.81}, {"member": "Co(O)H2", "note": "Co(O)H2⁺ has 2 stretched or broken Co–H bonds (2.71 Å) and 2 new O–H contacts at a bonding distance (0.96 Å). So this value isn't comparable with an intact ion's. ωB97M-V is 0.80 eV from CCSD(T) for this value, so the main value is unsure. CCSD(T) is unsure, since its triples move it by 1.05 eV for this value. Its own record has more doubts.", "ωB97M-V": 4.05, "PBE0-D3(BJ)": 4.3, "r²SCAN-D4": 5.62, "B2GP-PLYP-D3(BJ)": 3.13, "CCSD(T)": 4.85}], "agreement": {"margin": 0.05, "all methods": {"on_each_member's_sign": {"agree": 3, "disagree": 0}, "on_each_pair's_order": {"agree": 3, "disagree": 0}}, "PBE0-D3(BJ) against ωB97M-V": {"on_each_member's_sign": {"agree": 3, "disagree": 0}, "on_each_pair's_order": {"agree": 3, "disagree": 0}, "mean_difference": 0.1, "mean_absolute_difference_as_percent_of_the_mean_size": 2.7, "mean_absolute_difference_in_changes_between_members_as_percent_of_their_mean_size": 7.7}, "r²SCAN-D4 against ωB97M-V": {"on_each_member's_sign": {"agree": 3, "disagree": 0}, "on_each_pair's_order": {"agree": 3, "disagree": 0}, "mean_difference": 0.747, "mean_absolute_difference_as_percent_of_the_mean_size": 12.1, "mean_absolute_difference_in_changes_between_members_as_percent_of_their_mean_size": 34.6}, "B2GP-PLYP-D3(BJ) against ωB97M-V": {"on_each_member's_sign": {"agree": 3, "disagree": 0}, "on_each_pair's_order": {"agree": 3, "disagree": 0}, "mean_difference": -0.35, "mean_absolute_difference_as_percent_of_the_mean_size": 10.6, "mean_absolute_difference_in_changes_between_members_as_percent_of_their_mean_size": 30.3}, "CCSD(T) against ωB97M-V": {"on_each_member's_sign": {"agree": 3, "disagree": 0}, "on_each_pair's_order": {"agree": 3, "disagree": 0}, "mean_difference": 0.407, "mean_absolute_difference_as_percent_of_the_mean_size": 6.5, "mean_absolute_difference_in_changes_between_members_as_percent_of_their_mean_size": 17.4}}}, {"quantity": "the adiabatic electron affinity, in eV", "methods_and_checks": ["Single points in PySCF, in a triple-zeta basis with diffuse functions (quadruple zeta for CCSD(T)), on ωB97X-D3(BJ) structures, with a shared spin–orbit shift and, unless the value is vertical, zero-point energy. A member may never have been made. Each ion has the lowest form that any start reached. Other isomers weren't searched for, and may lie lower. The check that follows covers only the members that are marked as within it. On 36 measured adiabatic electron affinities of transition metals' compounds (mostly oxides and carbonyls, with only two halides), ωB97M-V is off by a mean of 0.20 eV (9.8%), which passes the limit of 12% that was set beforehand, as do its trends."], "members": [{"member": "CoO", "note": "In the reference determinant of B2GP-PLYP-D3(BJ), CoO is a mixture of spins (⟨S²⟩ is 4.24, against 3.75 for a pure quartet), which makes B2GP-PLYP-D3(BJ) less sure. The triplet of CoO⁻ lies too close to its quintet to be sure of its spin.", "ωB97M-V": 1.51, "PBE0-D3(BJ)": 1.56, "r²SCAN-D4": 1.58, "B2GP-PLYP-D3(BJ)": 1.95, "CCSD(T)": 1.56}, {"member": "Co(O)H", "ωB97M-V": 2.41, "PBE0-D3(BJ)": 2.18, "r²SCAN-D4": 2.14, "B2GP-PLYP-D3(BJ)": 1.98, "CCSD(T)": 2.23}, {"member": "Co(O)H2", "note": "The methods disagree on the spin of Co(O)H2⁻: the quintet is lower in PBE0-D3(BJ) and B2GP-PLYP-D3(BJ), by up to 0.80 eV. The relaxed Co(O)H2⁻ is taken as the triplet in every method. In B2GP-PLYP-D3(BJ) the vertical affinity is above the adiabatic one, by up to 0.67 eV in electronic energy, which a method's own lowest structures and states couldn't give. These are single points on ωB97X-D3(BJ)'s, so at least one of the two values is poor there. Its own record has more doubts.", "ωB97M-V": 2.64, "PBE0-D3(BJ)": 2.59, "r²SCAN-D4": 2.34, "CCSD(T)": 2.38}]}, {"quantity": "the peak of the total cross section for ionisation by electrons, in Å²", "methods_and_checks": ["The binary-encounter-Bethe (BEB) model, on PySCF's Hartree–Fock orbitals with its threshold moved to DFT's ionisation energy, or on G₀W₀'s levels from ωB97X-D3(BJ). Both have core potentials beyond Ne. On 1 measured peak cross section of a transition metal's compound, BEB on Hartree–Fock's levels is off by 0.30 Å² (2.0%), but that is too few to judge."], "members": [{"member": "CoO", "note": "In the reference determinant of B2GP-PLYP-D3(BJ), CoO is a mixture of spins (⟨S²⟩ is 4.24, against 3.75 for a pure quartet), which makes B2GP-PLYP-D3(BJ) less sure.", "BEB on Hartree–Fock's levels": 5.41, "BEB on G₀W₀'s levels": 5.91}, {"member": "Co(O)H", "BEB on Hartree–Fock's levels": 4.68, "BEB on G₀W₀'s levels": 5.54}, {"member": "Co(O)H2", "note": "Hartree–Fock's electronic state is only partly like DFT's, so the sum on its levels is rougher than usual. In the reference determinant of CCSD(T), Co(O)H2 is a mixture of spins (⟨S²⟩ is 1.33, against 0.75 for a pure doublet), which makes CCSD(T) and B2GP-PLYP-D3(BJ) less sure. Its own record has more doubts.", "BEB on Hartree–Fock's levels": 5.05, "BEB on G₀W₀'s levels": 6.07}], "agreement": {"BEB on G₀W₀'s levels against BEB on Hartree–Fock's levels": {"on_each_member's_sign": {"agree": 3, "disagree": 0}, "on_each_pair's_order": {"agree": 2, "disagree": 1}, "mean_difference": 0.793, "mean_absolute_difference_as_percent_of_the_mean_size": 15.7, "mean_absolute_difference_in_changes_between_members_as_percent_of_their_mean_size": 71.2}}}, {"quantity": "the mean static electronic polarisability, in Å³", "methods_and_checks": ["ωB97M-V without its VV10 term, in PySCF, with all electrons in x2c-TZVPPall and diffuse functions. The polarisability is the electronic part alone, from the dipole in small static fields. The check that follows covers only the members that are marked as within it. On 16 measured polarisabilities (of hydrides, halides, three metallocenes and OsO4), ωB97M-V is off by a mean of 0.31 Å³ (3.6%), which passes the limit of 6% that was set beforehand, as do its trends."], "members": [{"member": "CoO", "note": "In the reference determinant of B2GP-PLYP-D3(BJ), CoO is a mixture of spins (⟨S²⟩ is 4.24, against 3.75 for a pure quartet), which makes B2GP-PLYP-D3(BJ) less sure.", "ωB97M-V": 6.81}, {"member": "Co(O)H", "ωB97M-V": 5.06}, {"member": "Co(O)H2", "note": "In the reference determinant of CCSD(T), Co(O)H2 is a mixture of spins (⟨S²⟩ is 1.33, against 0.75 for a pure doublet), which makes CCSD(T) and B2GP-PLYP-D3(BJ) less sure. One start of Co(O)H2 rearranged or fell apart, and ended 0.9 eV lower in the search's def2-SVP. The values are for the intact form.", "ωB97M-V": 5.34}]}]}